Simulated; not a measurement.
{"step": "CH2CHC* → CHCHC* + H*", "face": "CsCl-type RuSi(110)", "about": "Part of a network of reactions for the thermal atomic layer deposition of RuSi on itself. The slab was cut from the crystal at rev-vdW-DF2's lattice (a = 2.931 Å), and is 6.3 Å thick, with its lowest 50% of atoms held and Ru and Si outermost. In rev-vdW-DF2 it had the lowest surface energy of 8 endings of 5 low-index faces that aren't polar, each in its smallest cell, at chemical potentials midway between those of the film's equilibria with its two neighbouring solids. In rev-vdW-DF2's tests of this slab with Cl, CO and an adatom, a finer k-mesh than the energies' moved an energy of adsorption by up to 0.03 eV (1.5%), a wider cell (where the site was the same) by 0.02 eV (1.1%), and more held layers by 0.04 eV (2.2%), where the percentages are of those energies' mean size. The film is taken to be this form of the crystal, though it may grow in another, or be amorphous.", "method": "Plane-wave PAW DFT in our DFT code. rev-vdW-DF2 made the structures and vibrations, from starts that learned potentials proposed, and r²SCAN+rVV10, optB88-vdW and RPBE are single points on those structures. optB88-vdW is close kin to rev-vdW-DF2, so their agreement shows little, and RPBE has no dispersion, so it binds large fragments too weakly. A star marks what is adsorbed. Each fragment is alone in its cell on a clean face, where a film that grows is crowded and rough. Energies are electronic, with no zero-point energy unless they say so. The slab is Ru32Si32, with its lowest 32 atoms held, in a cell of 0.97 nm² by 22.5 Å, with a dipole correction. Its k-mesh is 2×2 shifted for structures and 3×3 for energies, which are extrapolated from a Gaussian smearing of 0.2 eV. Each energy had a search for lower electronic states. rev-vdW-DF2's also tested for a magnet, and the other methods have spin only where it found one. Wavenumbers are with the slab held still, so by the reduced mass the stretch of a bond to one of its atoms is too low, by up to about half where that atom is much the lighter. Reactants and products are each at their lowest found, and apart, from runs that aren't among those timed here. Atoms count as bonded within 1.22 times the sum of their covalent radii plus 0.1 Å, and hollows of different stacking aren't told apart.", "search": "The learned potential PET-MAD began 18 scans and 40 guesses with the bonds half made, and refined the lowest, which it also tried at 24 other places. Another learned potential climbed from 32 copies of the lowest tops. DFT tried 3 of the lowest paths, and a lower one may exist. Moves between sites and conformers are taken to be faster than the step. One calculator jumped between all these structures, which is the likely cause of any warning on its trajectory's energy.", "known_errors": ["Against 15 barriers of small molecules on Ru, Rh, Ir and NiAl, derived from measurements (three are those of functionals that match molecular beams, one of them RPBE), the mean absolute error was 0.41 eV (46% of the mean size) in rev-vdW-DF2, 0.50 (55%) in r²SCAN+rVV10, 0.35 (39%) in optB88-vdW and 0.16 (18%) in RPBE. On average rev-vdW-DF2 put the 7 from the gas 0.56 eV (77%) too low, the 5 splittings on the surface 0.29 eV (31%) too low and the 3 recombinations 0.28 eV (22%) too high. In rev-vdW-DF2, 29 differences between them of over 0.2 eV (0.87 on average) were 58% off, and 86% had the right sign. So rev-vdW-DF2 missed our pass mark (0.2 eV and 25%, with differences under 50% off and 85% right in sign). RPBE met it. Trends between faces are barely tested. No measured case had a halogen, a precursor or a large ligand, or was on Mo or a silicide.", "A random 162 steps were searched again on PET-MAD alone, about three times as hard and from another seed. In rev-vdW-DF2 its top was over 0.1 eV lower (about 14% of a typical barrier) in 24, and that much higher in 11. Only 10 of the lower ones were converged saddles that lead to the products, and those were at most 0.5 eV lower.", "As a test of the program alone, VASP made r²SCAN+rVV10 single points on the same structures for 1099 steps of smaller fragments without spin. Its barriers differed from our DFT code's by a mean 0.004 eV (0.6% of their mean size), and by at most 0.03."], "outcome": "The top is a saddle that was converged on DFT's forces, with a negative curvature along its mode. DFT relaxations from its two sides gave the structures before and after it. Those could stop at 0.05 eV/Å, so either may be a shelf and no true minimum.", "top_above_the_reactants_eV": {"rev-vdW-DF2": 1.39, "r²SCAN+rVV10": 1.48, "optB88-vdW": 1.47, "RPBE": 1.44, "range": "0.09 eV, 6% of their mean size (0.09 eV without RPBE)"}, "reaction_energy_eV": {"rev-vdW-DF2": 0.33, "r²SCAN+rVV10": 0.37, "optB88-vdW": 0.27, "RPBE": 0.39, "range": "0.12 eV, 35% of their mean size (0.10 eV without RPBE)", "signs": "agree"}, "rates": {"about": "By transition-state theory, at kT/h over the highest in free energy of the top and the two sides, with no tunnelling, diffusion or count of equivalent paths. Where two fragments meet, a constant is per site, and is to be multiplied by both coverages. The adsorbate's atoms vibrate harmonically on a rigid slab, with imaginary modes and those under 50 cm⁻¹ raised to that, which understates the entropy of what is loosely bound.", "°C": [200, 300, 400], "forward": {"rev-vdW-DF2_zero_point_change_to_the_top_eV": -0.16, "rev-vdW-DF2_prefactor_over_the_top_at_300_°C_per_s": "6.1e+12", "log10_rate_constant_per_s": {"rev-vdW-DF2": [-0.4, 2.0, 3.6], "r²SCAN+rVV10": [-1.3, 1.2, 3.0], "optB88-vdW": [-1.2, 1.3, 3.0], "RPBE": [-0.9, 1.6, 3.3], "range": [0.9, 0.8, 0.6], "range_without_RPBE": [0.9, 0.8, 0.6]}}, "backward": {"rev-vdW-DF2_zero_point_change_to_the_top_eV": -0.03, "rev-vdW-DF2_prefactor_over_the_top_at_300_°C_per_s": "7.1e+12", "log10_rate_constant_per_s": {"rev-vdW-DF2": [1.8, 3.8, 5.1], "r²SCAN+rVV10": [1.3, 3.3, 4.8], "optB88-vdW": [0.3, 2.6, 4.1], "RPBE": [2.0, 3.9, 5.3], "range": [1.7, 1.3, 1.2], "range_without_RPBE": [1.5, 1.2, 1.0]}}}, "in_rev-vdW-DF2": {"apart": {"CH2CHC*": "C to 2 Ru and 1 Si; C to 1 Ru (×2)", "CHCHC*": "C to 2 Ru and 1 Si; C to 1 Ru; C to 1 Ru and 1 Si", "H*": "H to 1 Ru"}, "along_the_path": {"before": {"eV_against_the_top_on_the_structures_mesh": -0.63, "parting_C4–H6_Å": 1.1, "bonded": "C to 1 Ru and 2 Si; C to 1 Ru (×2)"}, "top": {"eV_against_the_top_on_the_structures_mesh": 0.0, "parting_C4–H6_Å": 1.65, "bonded": "C to 1 Ru and 2 Si; C to 1 Ru; C to 2 Ru; H to 1 Ru"}, "after": {"eV_against_the_top_on_the_structures_mesh": -0.13, "parting_C4–H6_Å": 2.27, "bonded": "C to 1 Ru and 2 Si; C to 1 Ru; C to 2 Ru; H to 1 Ru"}}, "at_the_top": {"bonds_to_the_slab_Å": {"C1–Si(s)": [1.88, 1.93], "C1–Ru(s)": [2.22], "C2–Ru(s)": [2.2], "C4–Ru(s)": [2.15, 2.25], "H6–Ru(s)": [1.66]}, "own_bonds_Å": {"C1–C2": 1.43, "C2–H3": 1.09, "C2–C4": 1.44, "C4–H5": 1.1}, "bader_charge_e": -1.64, "bader_charges_e": {"C1": -1.39, "C2": -0.07, "H3": 0.06, "C4": -0.26, "H5": 0.05, "H6": -0.04}, "work_function_eV": {"clean": 5.14, "with_it": 4.58}, "d_band_centre_of_the_bonded_atoms_when_clean_eV": -1.33, "largest_move_of_a_slab_atom_Å": 0.25, "wavenumbers_cm-1": "677i 238 282 376 423 448 499 567 726 836 960 1053 1139 1204 1305 1838 3015 3045", "structure_Å": "C1 0.00 0.00 1.05; C2 -0.75 0.82 1.95; H3 -1.39 0.40 2.74; C4 -0.81 2.23 1.69; H5 -1.44 2.80 2.39; H6 0.52 3.20 1.72; Si(s) -0.66 -1.54 0.09; Si(s) 1.23 0.90 -0.05; Ru(s) -1.61 1.07 -0.06; Ru(s) 0.22 3.22 0.09"}}, "run_times": ["a search for a fragment's poses with the learned potential PET-MAD (70 atoms): 198 s on 16 vCPUs (AMD EPYC).", "a search for a step's saddles with the learned potential PET-MAD (70 atoms): 252 s on 16 vCPUs (AMD EPYC).", "rev-vdW-DF2 search for a saddle and its ends in our DFT code, with the learned potential PET-MAD choosing the steps, 2 runs (70 atoms): 325 to 382 s each on 16 vCPUs (AMD EPYC).", "rev-vdW-DF2 relaxation of a slab in our DFT code (64 atoms): 22 s on 16 vCPUs (AMD EPYC).", "rev-vdW-DF2 single point on a slab in our DFT code, with a search for lower electronic states, 3 runs (64 to 70 atoms): 13 to 132 s each on 16 vCPUs (AMD EPYC).", "r²SCAN+rVV10 single point on a slab in our DFT code, with a search for lower electronic states, 2 runs (64 to 70 atoms): 57 to 71 s each on 16 vCPUs (AMD EPYC).", "optB88-vdW single point on a slab in our DFT code, with a search for lower electronic states, 2 runs (64 to 70 atoms): 25 to 67 s each on 16 vCPUs (AMD EPYC).", "RPBE single point on a slab in our DFT code, with a search for lower electronic states, 2 runs (64 to 70 atoms): 15 to 20 s each on 16 vCPUs (AMD EPYC).", "searches for saddles and their ends with a learned potential, and not DFT (70 atoms): 12 s on one shared H100.", "rev-vdW-DF2 force constants of an adsorbate by finite differences in our DFT code (70 atoms): 251 s on 16 vCPUs (AMD EPYC)."]}